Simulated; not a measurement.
{"formula": "LaRhAsN", "space_group": "P4/nmm", "property": "electric field gradients and quadrupole couplings", "method": {"name": "r²SCAN", "program": "dft", "known_error": "In our tests on 74 crystals, none a known magnet or with a U, 83 quadrupole couplings lay typically 10% from the measured ones, but small ones can be far off, and in four salts with nearly degenerate d orbitals Fe's Mössbauer splittings were mostly 1.6 to 3 times too large."}, "notes": ["The gradients are for atoms at rest. Vzz is the tensor's principal value of largest size. A coupling is the size of eQVzz/h, for the isotope's tabulated quadrupole moment Q (Stone, IAEA, INDC(NDS)-0833, 2021).", "The gradients are those of the magnetic state, whose order, uneven filling of the orbitals or slight distortion can give a site a gradient or an asymmetry that the structure's symmetry forbids. Where it makes a site's atoms differ, the largest is given. An NQR line leaves out the hyperfine field of that order, which would split it."], "caution": "Some of these results are doubtful; see the notes after them.", "values": {"sites": {"La": {"Vzz_1e21_V_per_m2": -11.1, "asymmetry": 0.0, "isotope": "139La", "quadrupole_coupling_size_MHz": 55.5, "highest_NQR_line_MHz": 11.9}, "Rh": {"Vzz_1e21_V_per_m2": -4.38, "asymmetry": 0.0}, "As": {"Vzz_1e21_V_per_m2": 9.28, "asymmetry": 0.0, "Vzz_axis": "along c (towards a neighbouring N)", "isotope": "75As", "quadrupole_coupling_size_MHz": 69.8, "highest_NQR_line_MHz": 34.9}, "N": {"Vzz_1e21_V_per_m2": 2.93, "asymmetry": 0.0, "isotope": "14N", "quadrupole_coupling_size_MHz": 1.45, "highest_NQR_line_MHz": 1.09}}}, "structure": {"origin_choice": 2, "cell": {"a": 3.984, "c": 8.604}, "sites": [["La", "2c", 0.25, 0.25, 0.3441], ["Rh", "2a", 0.75, 0.25, 0], ["As", "2c", 0.25, 0.25, 0.8389], ["N", "2c", 0.25, 0.25, 0.6211]], "relaxed_in": "r²SCAN", "starting_structure": "a calculated one from the Alexandria database"}, "ground_state": {"method": "r²SCAN", "program": "dft", "energy_above_hull_meV_per_atom": 0, "magnetic_order": "ferromagnetic", "kind_of_order_is_decided_in_this_method": false}, "notes_on_the_results": {"notes": ["By Löwdin's projections, As's p orbital along the axis of Vzz holds 0.90 electrons, and the two across it 1.19 each on average. These counts move charge from anions to cations, so they compare only between sites with like neighbours, and to about 0.03 electron. In our tests such counts followed large changes of a gradient, but not always those of about 10%.", "At La, Rh and N, a coarser mesh of k-points may change the gradient by up to a quarter, or by 0.04 × 10²¹ V/m² where it is small.", "The remaining notes are on the crystal's structure and ground state.", "The magnetic order is undecided, since the lowest states are too close to rank with confidence. DFT often gives a metal weak moments that the real one lacks, so this one's may not be real."]}, "run_times": {"this_property": ["r²SCAN single point with electric field gradients, 2 runs (8 atoms, spin-polarised): 25 s (1,280 k-points) and 53 s (2,890 k-points) on 16 vCPUs (AMD EPYC).", "r²SCAN single point (8 atoms, 648 k-points, spin-polarised): 83 s on 4 vCPUs (AMD EPYC).", "Together these used 26 vCPU-minutes."]}}